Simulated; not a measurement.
{"formula": "Rb2O", "space_group": "Fm-3m", "property": "relaxed structure and ground state", "method": {"name": "rVV10", "program": "VASP 6.6.1", "in_general": "The crystal is relaxed with density functional theory in VASP, a plane-wave PAW code, using rVV10, a nonlocal van der Waals functional, with spin. DFT starts from a learned potential's guess (PET-MAD or PET-OMat) where that lies near the starting structure, and from the starting structure too where the guess goes far. A few collinear magnetic orders are tried wherever a moment survives, and the relaxation keeps the starting symmetry unless such an order lowers it. All this is at 0 K, for perfectly ordered crystals, without zero-point energy, spin–orbit coupling or a Hubbard U. VASP gives the energies, forces and stresses, and our own optimiser moves the atoms and the cell, with the stress corrected for the finite cutoff."}, "structure": {"cell": {"a": 6.795}, "sites": [["Rb", "8c", 0.25, 0.25, 0.25], ["O", "4a", 0, 0, 0]], "relaxed_in": "rVV10", "starting_structure": "a measured one from the Crystallography Open Database", "before_relaxation": {"space_group": "Fm-3m", "cell": {"a": 6.74}, "sites": [["Rb", "8c", 0.25, 0.25, 0.25], ["O", "4a", 0, 0, 0]]}}, "values": {"volume_Å3_per_atom": 26.14, "density_g_per_cm3": 3.96, "formation_energy_eV_per_atom": -1.12, "band_gap_eV": 1.1, "least_direct_gap_eV": 1.74, "magnetic_order": "none"}, "measured": ["Measured at an unlisted temperature: a = 6.740 Å (Wyckoff, Crystal Structures, volume 1, 1963; COD 9009067). The relaxed volume is 2.5% larger."], "notes_on_the_results": {"notes": ["Relaxed Rb₂O: space group Fm-3m, 3 atoms in the primitive cell, 26.14 Å³ per atom, 3.96 g/cm³", "Neighbours: Rb has 4 O at 2.94 Å [RbO₄ tetrahedron]. O has 8 Rb at 2.94 Å [ORb₈ cube]. The shortest Rb–Rb distance is 3.40 Å.", "Formation energy: −1.120 eV per atom, from bcc Rb (space group Im-3m) and O₂ molecules.", "Magnetism: no moments survive from a start with parallel spins.", "Band gap (rVV10): 1.10 eV, indirect, from X to Γ. The least direct gap is 1.74 eV, at Γ."]}, "run_times": {"this_calculation": ["VASP, rVV10 single point, 2 runs (3 atoms): 20 s (4×4×4 k-mesh, spin-polarised, light settings) and 20 s (6×6×6 k-mesh) on 16 vCPUs (AMD EPYC).", "The learned potential PET-OMat, finite-difference Hessian to precondition DFT's relaxation (3 atoms): 9 s on 4 vCPUs (Intel Xeon).", "VASP, rVV10 relaxation (3 atoms, 4×4×4 k-mesh, 3 steps): 32 s on 16 vCPUs (AMD EPYC).", "VASP, rVV10 single point with band energies (3 atoms, 5×5×5 k-mesh, bands at 64 k-points): 44 s on 16 vCPUs (AMD EPYC).", "Together these used 32 vCPU-minutes."]}}